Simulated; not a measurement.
{"material": "PtSeTe on Mo₀.₂₅W₀.₇₅S₂", "family": "stacked monolayers of transition-metal dichalcogenides", "design": {"first": "Mo0.25W0.75S2", "second": "PtSeTe"}, "what": "The band offsets of one monolayer on another. The barrier for an electron is the second sheet's conduction edge less the first's, and for a hole the first's valence edge less the second's. Where a sheet's two faces are of different elements, the one named last faces the other sheet. A polar sheet's free structure may be given either way up. No sheet's stability was tested. Structures are Cartesian, in Å.", "method": "Each free sheet is relaxed in r²SCAN+rVV10 within its structure type, after a rough relaxation in PBEsol. Its band edges against the vacuum are HSE06's, with r²SCAN's shift by spin–orbit coupling. A slightly strained common cell, relaxed in r²SCAN+rVV10, adds the dipole that joining makes. It stands for a twisted or incommensurate stack, on which the spacing and binding depend. The sheets' mixing of states and screening of each other are left out, as are excitons, and an alloy is one ordered cell. All is in VASP, without spin polarisation.", "check_against_measurements": {"summary": "Five measured barriers for electrons, all between dichalcogenides of Mo, W or Pt, were missed by 0.07 eV on average, and the difference between two that share a sheet by 0.13 eV, against 0.29 for predicting no change. Three are differences of excitons' energies that neglect their binding, so are probably too small (Baranowski 2017, Catanzaro 2023, Zhao 2024), one is converted from a valence offset (Li 2021, with Goryca 2019's gaps), and the only one from tunnelling spectra was missed by 0.26 eV (Zhang 2025). No polar sheet, no sheet of Zr, Hf or Pd, and no gap or binding energy was checked.", "properties": {"barrier for electrons": {"bar": "missed, with only five measured junctions and four independent changes, where it asks for six of each (their error in a change was 0.13 eV, against 0.29 for predicting none)", "least_change_taken_as_resolved": "0.3 eV"}}, "failed": {"barrier for holes": "an error in a change of 1.12 eV, against a bar of 0.35 and 1.07 for predicting no change, mostly through three doubtful measurements among nine"}}, "caution": "Some of these results are doubtful; see the notes after them.", "first": {"name": "Mo0.25W0.75S2", "formula": "MoW3S8", "structure_type": "trigonal prisms, with the metals ordered in a 2×2 cell", "edges_against_the_facing_vacuum_eV": {"r2SCAN": {"valence": -5.96, "conduction": -4.065}, "HSE06": {"valence": -6.17, "conduction": -3.912}, "HSE06_with_spin_orbit_shift": {"valence": -5.996, "conduction": -3.948}}, "edges_in_this_cell's_zone": ["K", "K"], "gap_eV": 2.048, "least_direct_gap_eV": 2.048, "vacuum_rise_from_far_to_facing_side_eV": -0.0, "before_relaxing": {"symbols": ["S", "Mo", "S", "S", "W", "S", "S", "W", "S", "S", "W", "S"], "cell": [[6.3142, 0.0, 0.0], [-3.1571, 5.468258, 0.0], [0.0, 0.0, 17.153204]], "positions": [[-0.0, 1.822753, 7.0], [0.0, 0.0, 8.576602], [-0.0, 1.822753, 10.153204], [-1.57855, 4.556881, 7.0], [-1.57855, 2.734129, 8.576602], [-1.57855, 4.556881, 10.153204], [3.1571, 1.822753, 7.0], [3.1571, 0.0, 8.576602], [3.1571, 1.822753, 10.153204], [1.57855, 4.556881, 7.0], [1.57855, 2.734129, 8.576602], [1.57855, 4.556881, 10.153204]]}, "relaxed": {"symbols": ["S", "Mo", "S", "S", "W", "S", "S", "W", "S", "S", "W", "S"], "cell": [[6.348721, 0.0, 0.0], [-3.17436, 5.498154, 0.0], [0.0, 0.0, 17.122658]], "positions": [[-0.0, 1.835131, 7.0], [-0.0, 0.0, 8.561329], [-0.0, 1.835131, 10.122658], [-1.58509, 4.580588, 7.0], [-1.58176, 2.752206, 8.561329], [-1.58509, 4.580588, 10.122658], [3.17436, 1.832718, 7.002283], [-0.0, 5.491895, 8.561329], [3.17436, 1.832718, 10.120376], [1.58509, 4.580588, 7.0], [1.58176, 2.752206, 8.561329], [1.58509, 4.580588, 10.122658]]}}, "second": {"name": "PtSeTe", "formula": "PtTeSe", "structure_type": "octahedra, like CdI₂", "edges_against_the_facing_vacuum_eV": {"r2SCAN": {"valence": -4.976, "conduction": -3.849}, "HSE06": {"valence": -5.115, "conduction": -3.682}, "HSE06_with_spin_orbit_shift": {"valence": -4.844, "conduction": -3.713}}, "edges_in_this_cell's_zone": ["Γ", "0.82 Å⁻¹ from Γ"], "gap_eV": 1.131, "least_direct_gap_eV": 1.656, "vacuum_rise_from_far_to_facing_side_eV": -0.883, "before_relaxing": {"symbols": ["Se", "Pt", "Te"], "cell": [[3.6608, 0.0, 0.0], [-1.8304, 3.170346, 0.0], [0.0, 0.0, 17.188142]], "positions": [[-0.0, 2.113564, 7.0], [0.0, 0.0, 8.444454], [1.8304, 1.056782, 10.188142]]}, "relaxed": {"symbols": ["Se", "Pt", "Te"], "cell": [[3.832608, 0.0, 0.0], [-1.916304, 3.319136, 0.0], [0.0, 0.0, 16.727501]], "positions": [[-0.0, 2.212757, 7.0], [-0.0, 0.0, 8.309944], [1.916304, 1.106379, 9.727501]]}}, "alignment": "type II, with electrons in Mo₀.₂₅W₀.₇₅S₂ and holes in PtSeTe, 0.99 eV apart", "barriers_from_first_into_second_eV": {"electron": 0.146, "hole": -1.063}, "stack": {"principal_strains": [[-0.0027, -0.0027], [0.0027, 0.0027]], "spacing_A": 3.617, "rigid_binding_meV_per_A2": 15.94, "rise_of_second_sheet_by_the_dipole_eV": -0.089, "before_relaxing": {"symbols": ["S", "Mo", "S", "S", "W", "S", "S", "W", "S", "S", "W", "S", "S", "Mo", "S", "S", "W", "S", "S", "W", "S", "S", "W", "S", "S", "Mo", "S", "S", "W", "S", "S", "W", "S", "S", "W", "S", "S", "Mo", "S", "S", "W", "S", "S", "W", "S", "S", "W", "S", "S", "Mo", "S", "S", "W", "S", "S", "W", "S", "S", "W", "S", "S", "Mo", "S", "S", "W", "S", "S", "W", "S", "S", "W", "S", "S", "Mo", "S", "S", "W", "S", "S", "W", "S", "S", "W", "S", "Se", "Pt", "Te", "Se", "Pt", "Te", "Se", "Pt", "Te", "Se", "Pt", "Te", "Se", "Pt", "Te", "Se", "Pt", "Te", "Se", "Pt", "Te", "Se", "Pt", "Te", "Se", "Pt", "Te", "Se", "Pt", "Te", "Se", "Pt", "Te", "Se", "Pt", "Te", "Se", "Pt", "Te", "Se", "Pt", "Te", "Se", "Pt", "Te", "Se", "Pt", "Te", "Se", "Pt", "Te", "Se", "Pt", "Te", "Se", "Pt", "Te"], "cell": [[16.751606, 0.0, 0.0], [8.375803, 14.507317, 0.0], [0.0, 0.0, 23.342159]], "positions": [[15.556638, 11.051375, 7.0], [14.358519, 12.434843, 8.561329], [15.556638, 11.051375, 10.122658], [18.544057, 10.016503, 7.0], [17.347834, 11.392709, 8.561329], [18.544057, 10.016503, 10.122658], [13.161977, 8.980721, 7.002283], [17.944063, 8.294614, 8.561329], [13.161977, 8.980721, 10.120376], [16.154122, 7.946758, 7.0], [14.96292, 9.327312, 8.561329], [16.154122, 7.946758, 10.122658], [21.539354, 8.978901, 7.0], [20.341236, 10.362369, 8.561329], [21.539354, 8.978901, 10.122658], [7.775168, 7.944029, 7.0], [6.578945, 9.320235, 8.561329], [7.775168, 7.944029, 10.122658], [19.144693, 6.908247, 7.002283], [7.175174, 6.22214, 8.561329], [19.144693, 6.908247, 10.120376], [5.385233, 5.874284, 7.0], [4.194031, 7.254839, 8.561329], [5.385233, 5.874284, 10.122658], [10.770465, 6.906427, 7.0], [9.572346, 8.289895, 8.561329], [10.770465, 6.906427, 10.122658], [13.757884, 5.871555, 7.0], [12.561661, 7.247761, 8.561329], [13.757884, 5.871555, 10.122658], [8.375803, 4.835773, 7.002283], [13.15789, 4.149667, 8.561329], [8.375803, 4.835773, 10.120376], [11.367949, 3.80181, 7.0], [10.176747, 5.182365, 8.561329], [11.367949, 3.80181, 10.122658], [16.753181, 4.833953, 7.0], [15.555063, 6.217422, 8.561329], [16.753181, 4.833953, 10.122658], [2.988995, 3.799081, 7.0], [18.544378, 5.175287, 8.561329], [2.988995, 3.799081, 10.122658], [14.35852, 2.763299, 7.002283], [2.389001, 2.077193, 8.561329], [14.35852, 2.763299, 10.120376], [17.350666, 1.729336, 7.0], [16.159464, 3.109891, 8.561329], [17.350666, 1.729336, 10.122658], [5.984292, 2.761479, 7.0], [4.786173, 4.144948, 8.561329], [5.984292, 2.761479, 10.122658], [8.971711, 1.726607, 7.0], [7.775488, 3.102813, 8.561329], [8.971711, 1.726607, 10.122658], [3.58963, 0.690825, 7.002283], [8.371717, 0.004719, 8.561329], [3.58963, 0.690825, 10.120376], [14.957579, 14.16418, 7.0], [5.390574, 1.037417, 8.561329], [14.957579, 14.16418, 10.122658], [11.967008, 0.689006, 7.0], [10.76889, 2.072474, 8.561329], [11.967008, 0.689006, 10.122658], [23.33023, 14.16145, 7.0], [13.758205, 1.030339, 8.561329], [23.33023, 14.16145, 10.122658], [17.94815, 13.125668, 7.002283], [22.730236, 12.439562, 8.561329], [17.94815, 13.125668, 10.120376], [20.940295, 12.091706, 7.0], [19.749093, 13.47226, 8.561329], [20.940295, 12.091706, 10.122658], [9.573922, 13.123849, 7.0], [0.0, 0.0, 8.561329], [9.573922, 13.123849, 10.122658], [12.561341, 12.088976, 7.0], [11.365118, 13.465183, 8.561329], [12.561341, 12.088976, 10.122658], [7.17926, 11.053194, 7.002283], [11.961347, 10.367088, 8.561329], [7.17926, 11.053194, 10.120376], [10.171406, 10.019232, 7.0], [8.980204, 11.399786, 8.561329], [10.171406, 10.019232, 10.122658], [20.58826, 11.368631, 16.342159], [21.910755, 13.150231, 15.032215], [19.706596, 13.404745, 13.614658], [20.147428, 7.550916, 16.342159], [21.469923, 9.332516, 15.032215], [19.265764, 9.58703, 13.614658], [17.061606, 9.841545, 16.342159], [18.384101, 11.623145, 15.032215], [16.179942, 11.877659, 13.614658], [16.620774, 6.02383, 16.342159], [17.943269, 7.80543, 15.032215], [15.73911, 8.059944, 13.614658], [16.179943, 2.206115, 16.342159], [17.502438, 3.987715, 15.032215], [15.298279, 4.242229, 13.614658], [13.975784, 12.132174, 16.342159], [15.298279, 13.913774, 15.032215], [13.09412, 14.168288, 13.614658], [13.534952, 8.314459, 16.342159], [14.857447, 10.096059, 15.032215], [12.653288, 10.350573, 13.614658], [13.09412, 4.496744, 16.342159], [14.416615, 6.278344, 15.032215], [12.212457, 6.532858, 13.614658], [12.653289, 0.679029, 16.342159], [13.975784, 2.460629, 15.032215], [11.771625, 2.715143, 13.614658], [10.44913, 10.605088, 16.342159], [11.771625, 12.386688, 15.032215], [9.567466, 12.641202, 13.614658], [10.008298, 6.787373, 16.342159], [11.330793, 8.568973, 15.032215], [9.126634, 8.823487, 13.614658], [9.567467, 2.969658, 16.342159], [10.889962, 4.751258, 15.032215], [8.685803, 5.005772, 13.614658], [17.502438, 13.65926, 16.342159], [10.44913, 0.933543, 15.032215], [8.244971, 1.188057, 13.614658], [6.922476, 9.078002, 16.342159], [8.244971, 10.859602, 15.032215], [22.792418, 11.114116, 13.614658], [6.481644, 5.260287, 16.342159], [7.804139, 7.041887, 15.032215], [5.599981, 7.296401, 13.614658], [6.040813, 1.442572, 16.342159], [7.363308, 3.224172, 15.032215], [5.159149, 3.478686, 13.614658], [2.954991, 3.733201, 16.342159], [4.277486, 5.514801, 15.032215], [18.824933, 5.769315, 13.614658], [10.889962, 14.422803, 16.342159], [3.836654, 1.697086, 15.032215], [1.632495, 1.9516, 13.614658], [24.114914, 12.895717, 16.342159], [0.31, 0.17, 15.032215], [14.857447, 0.424514, 13.614658]]}, "relaxed": {"symbols": ["S", "Mo", "S", "S", "W", "S", "S", "W", "S", "S", "W", "S", "S", "Mo", "S", "S", "W", "S", "S", "W", "S", "S", "W", "S", "S", "Mo", "S", "S", "W", "S", "S", "W", "S", "S", "W", "S", "S", "Mo", "S", "S", "W", "S", "S", "W", "S", "S", "W", "S", "S", "Mo", "S", "S", "W", "S", "S", "W", "S", "S", "W", "S", "S", "Mo", "S", "S", "W", "S", "S", "W", "S", "S", "W", "S", "S", "Mo", "S", "S", "W", "S", "S", "W", "S", "S", "W", "S", "Se", "Pt", "Te", "Se", "Pt", "Te", "Se", "Pt", "Te", "Se", "Pt", "Te", "Se", "Pt", "Te", "Se", "Pt", "Te", "Se", "Pt", "Te", "Se", "Pt", "Te", "Se", "Pt", "Te", "Se", "Pt", "Te", "Se", "Pt", "Te", "Se", "Pt", "Te", "Se", "Pt", "Te", "Se", "Pt", "Te", "Se", "Pt", "Te", "Se", "Pt", "Te", "Se", "Pt", "Te", "Se", "Pt", "Te", "Se", "Pt", "Te"], "cell": [[16.751606, 0.0, 0.0], [8.375803, 14.507317, 0.0], [0.0, 0.0, 23.468202]], "positions": [[15.555502, 11.050138, 7.001916], [14.358454, 12.434185, 8.569358], [15.553585, 11.045523, 10.130939], [18.543179, 10.018389, 7.001243], [17.345524, 11.39422, 8.566471], [18.538116, 10.019847, 10.128169], [13.160085, 8.979628, 7.005369], [17.945636, 8.295539, 8.563462], [13.162168, 8.97633, 10.133092], [16.155464, 7.946456, 7.0], [14.961995, 9.325261, 8.564943], [16.158725, 7.945839, 10.122605], [21.538199, 8.978821, 7.003883], [20.340109, 10.362892, 8.568674], [21.53719, 8.97966, 10.138614], [7.776348, 7.945288, 7.003371], [6.578564, 9.319541, 8.56989], [7.774997, 7.943493, 10.136701], [19.14664, 6.90723, 7.00467], [7.173704, 6.222995, 8.566504], [19.14693, 6.912109, 10.129991], [5.384761, 5.874904, 7.003153], [4.194731, 7.255343, 8.56927], [5.38404, 5.871494, 10.135479], [10.771084, 6.906576, 7.003191], [9.572262, 8.290643, 8.569375], [10.768178, 6.907386, 10.136075], [13.758187, 5.87245, 7.003444], [12.561278, 7.24683, 8.569341], [13.759985, 5.873166, 10.137315], [8.375459, 4.836066, 7.002172], [13.157998, 4.150657, 8.569891], [8.373321, 4.834257, 10.119147], [11.368504, 3.800584, 7.002258], [10.176833, 5.183295, 8.565503], [11.366098, 3.804805, 10.132294], [16.753225, 4.834241, 7.002841], [15.55616, 6.216885, 8.566558], [16.75599, 4.83527, 10.13537], [2.989101, 3.797678, 7.003835], [18.545751, 5.175283, 8.56912], [2.989489, 3.797226, 10.139179], [14.356945, 2.764026, 7.006253], [2.387406, 2.077397, 8.568628], [14.355742, 2.761579, 10.135223], [17.348931, 1.729293, 7.001732], [16.158008, 3.110481, 8.568494], [17.344401, 1.726862, 10.130911], [5.982276, 2.761536, 7.001912], [4.785788, 4.143868, 8.568552], [5.986384, 2.75896, 10.131306], [8.971609, 1.725683, 7.001496], [7.775235, 3.101467, 8.563477], [8.97583, 1.729189, 10.128818], [3.590953, 0.692048, 7.005577], [8.372298, 0.005015, 8.568923], [3.588212, 0.694308, 10.133322], [14.95852, 14.162971, 7.003825], [5.3913, 1.036217, 8.569252], [14.960715, 14.163031, 10.138469], [11.968286, 0.689507, 7.003589], [10.770329, 2.073014, 8.566927], [11.968624, 0.690185, 10.138001], [23.33086, 14.160255, 7.000917], [13.758533, 1.029341, 8.568395], [23.332621, 14.155315, 10.127013], [17.9484, 13.127478, 7.00582], [22.730419, 12.437155, 8.566371], [17.946758, 13.127326, 10.13488], [20.939588, 12.090934, 7.003007], [19.749324, 13.472639, 8.570001], [20.940252, 12.090489, 10.136812], [9.574397, 13.125592, 7.000118], [-0.001027, 0.000274, 8.562612], [9.573262, 13.130093, 10.123234], [12.56227, 12.089009, 7.003091], [11.366103, 13.466769, 8.566648], [12.560942, 12.090205, 10.136472], [7.179409, 11.050914, 7.004705], [11.961637, 10.36702, 8.56937], [7.18492, 11.051978, 10.129447], [10.170772, 10.019501, 7.003307], [8.981628, 11.400627, 8.565666], [10.172075, 10.021904, 10.13685], [20.588614, 11.369303, 16.466903], [21.910234, 13.149929, 15.159493], [19.706835, 13.405123, 13.745748], [20.146511, 7.551325, 16.467212], [21.470414, 9.332474, 15.163352], [19.271892, 9.584477, 13.75144], [17.061254, 9.841831, 16.467006], [18.384911, 11.62351, 15.160096], [16.181813, 11.881688, 13.749908], [16.621085, 6.023963, 16.466982], [17.94353, 7.805251, 15.160079], [15.73489, 8.060722, 13.755203], [16.179927, 2.204975, 16.467276], [17.502182, 3.987782, 15.160631], [15.296218, 4.241406, 13.746734], [13.974972, 12.132053, 16.46784], [15.298031, 13.913623, 15.163399], [13.095947, 14.167163, 13.74676], [13.534641, 8.314704, 16.466734], [14.856698, 10.09636, 15.160915], [12.651757, 10.35282, 13.747436], [13.094462, 4.496972, 16.468051], [14.415344, 6.277541, 15.161978], [12.214782, 6.532548, 13.746716], [12.65268, 0.678842, 16.467012], [13.975943, 2.461225, 15.163114], [11.773797, 2.712685, 13.74886], [10.449386, 10.604904, 16.466898], [11.773211, 12.386633, 15.161893], [9.567927, 12.636254, 13.754511], [10.00828, 6.787598, 16.466716], [11.330785, 8.568845, 15.159191], [9.126353, 8.821947, 13.746848], [9.567905, 2.970118, 16.466522], [10.891026, 4.751555, 15.160888], [8.688505, 5.007814, 13.756296], [17.502578, 13.658207, 16.466796], [10.448857, 0.933409, 15.160397], [8.240006, 1.18365, 13.750806], [6.922979, 9.077745, 16.46812], [8.2446, 10.858741, 15.161442], [22.788809, 11.112982, 13.749329], [6.481119, 5.259906, 16.466764], [7.803882, 7.043468, 15.161856], [5.599972, 7.299532, 13.746506], [6.041723, 1.442726, 16.468202], [7.362425, 3.224027, 15.160557], [5.155901, 3.482062, 13.749265], [2.955264, 3.733485, 16.466297], [4.27691, 5.514969, 15.160961], [18.823023, 5.765326, 13.748687], [10.890135, 14.423971, 16.467107], [3.837407, 1.697501, 15.161053], [1.63814, 1.952488, 13.749479], [24.115419, 12.895631, 16.466481], [0.310666, 0.170083, 15.159987], [14.855782, 0.430706, 13.752199]]}}, "notes_on_the_results": {"warnings": ["One barrier is too near zero for this method to settle the type of alignment."]}, "run_times": ["r²SCAN+rVV10 relaxation of a free sheet in VASP, on 5×5 k-points (12 atoms): 1,694 s on 16 vCPUs (AMD EPYC).", "r²SCAN and HSE06 bands of a free sheet in VASP, on 6×6 k-points (12 atoms): 238 s on 60 vCPUs (Intel Xeon).", "r²SCAN bands of a free sheet with spin–orbit coupling in VASP, on 6×6 k-points (12 atoms): 165 s on 60 vCPUs (Intel Xeon).", "r²SCAN+rVV10 relaxation of a free sheet in VASP, on 8×8 k-points (3 atoms): 278 s on 16 vCPUs (AMD EPYC).", "r²SCAN and HSE06 bands of a free sheet in VASP, on 12×12 k-points (3 atoms): 87 s on 16 vCPUs (Intel Xeon).", "r²SCAN bands of a free sheet with spin–orbit coupling in VASP, on 24×24 k-points (3 atoms): 518 s on 16 vCPUs (AMD EPYC).", "r²SCAN+rVV10 search for the stack's spacing in VASP, on 2×2 k-points (141 atoms): 7,101 s on 60 vCPUs (AMD EPYC).", "r²SCAN+rVV10 relaxation of the stack in VASP, on 2×2 k-points (141 atoms): 5,900 s on 60 vCPUs (AMD EPYC).", "r²SCAN+rVV10 energy and dipole of the stack in VASP, on 2×2 k-points (141 atoms): 2,000 s on 60 vCPUs (Intel Xeon).", "r²SCAN+rVV10 energy and dipole of the stack's lower sheet in VASP, on 2×2 k-points (84 atoms): 1,057 s on 60 vCPUs (Intel Xeon).", "r²SCAN+rVV10 energy and dipole of the stack's upper sheet in VASP, on 2×2 k-points (57 atoms): 1,092 s on 60 vCPUs (AMD EPYC)."]}